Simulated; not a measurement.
{"formula": "Ca2PdAuN", "space_group": "P4/mmm", "property": "electric field gradients and quadrupole couplings", "method": {"name": "r²SCAN", "program": "dft", "known_error": "These runs use the DFT code's usual PAW data, as the ground state did."}, "notes": ["The gradients are for atoms at rest. Vzz is the tensor's principal value of largest size. A coupling is the size of eQVzz/h, for the isotope's tabulated quadrupole moment Q (Stone, IAEA, INDC(NDS)-0833, 2021).", "Spin–orbit coupling is left out, which can move the gradients at and beside Au. In our tests it moved some heavy elements' by next to nothing, and Bi's in Bi₂Se₃ by over half.", "The gradients are those of the magnetic state, whose order, uneven filling of the orbitals or slight distortion can give a site a gradient or an asymmetry that the structure's symmetry forbids. Where it makes a site's atoms differ, the largest is given. An NQR line leaves out the hyperfine field of that order, which would split it."], "caution": "Some of these results are doubtful; see the notes after them.", "structure": {"cell": {"a": 4.889, "c": 3.982}, "sites": [["Ca", "2e", 0, 0.5, 0.5], ["Pd", "1a", 0, 0, 0], ["Au", "1c", 0.5, 0.5, 0], ["N", "1b", 0, 0, 0.5]], "relaxed_in": "r²SCAN", "starting_structure": "a calculated one from the Alexandria database"}, "values": {"sites": {"Ca": {"Vzz_1e21_V_per_m2": -6.53, "asymmetry": 0.17, "isotope": "43Ca", "quadrupole_coupling_size_MHz": 6.44, "highest_NQR_line_MHz": 1.38}, "Pd": {"Vzz_1e21_V_per_m2": null}, "Au": {"Vzz_1e21_V_per_m2": -5.74, "asymmetry": 0.0, "Vzz_axis": "along c", "isotope": "197Au", "quadrupole_coupling_size_MHz": 75.9, "highest_NQR_line_MHz": 38.0}, "N": {"Vzz_1e21_V_per_m2": 2.56, "asymmetry": 0.0, "isotope": "14N", "quadrupole_coupling_size_MHz": 1.27, "highest_NQR_line_MHz": 0.949}}}, "ground_state": {"method": "r²SCAN", "program": "dft", "energy_above_hull_meV_per_atom": 61, "magnetic_order": "antiferromagnetic"}, "notes_on_the_results": {"notes": ["In 10²¹ V/m², Vzz comes out as −15.5 (asymmetry 0.00) at Pd. That isn't given as a value, since it's what is left of large parts that cancel, on which our codes have disagreed.", "By Löwdin's projections in the DFT code, Au's d orbitals hold 9.75 electrons, and dxy + dx²−y² − (dxz + dyz)/2 − dz² is +0.03, with z along the axis of Vzz. These counts move charge from anions to cations, so they compare only between sites with like neighbours, and to about 0.03 electron. A positive imbalance makes Vzz more positive, but uneven p orbitals, which aren't counted, often outweigh it.", "The gradient at Au is less sure than the known error says. Those of linear gold(I) were 11 to 38% too small, and those of square-planar gold(III) up to 1.9 mm/s off, most of all where the measured one is near zero.", "At Ca and N, a coarser mesh of k-points may change the gradient by up to a quarter, or by 0.04 × 10²¹ V/m² where it is small.", "The remaining notes are on the crystal's structure and ground state.", "Only some starts reach its moments, and DFT often gives such a metal moments that the real one lacks, so this one's may not be real."]}, "run_times": {"this_property": ["r²SCAN single point with electric field gradients (10 atoms, 2,106 k-points, spin-polarised): 43 s on 16 vCPUs (Intel Xeon).", "r²SCAN single point with electric field gradients on a coarser k-mesh as a check (10 atoms, 980 k-points, spin-polarised): 2.8 min on 4 vCPUs (Intel Xeon).", "r²SCAN single point (10 atoms, 448 k-points, spin-polarised): 46 s on 4 vCPUs (AMD EPYC).", "Together these used 26 vCPU-minutes."]}}